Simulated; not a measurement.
{"formula": "Y3Ge6N11", "space_group": "P4bm", "property": "Bader charges", "method": {"name": "r²SCAN, with Bader's analysis of the density", "program": "our DFT code", "known_error": "In our tests on over 100 crystals, our DFT code's and VASP's mean charges of an element differed by 0.01 e in the median, and by about 0.3 e at most, in perchlorates, where our DFT code's match a calculation with all the electrons."}, "notes": ["Sites are numbered by element in the order of the structure's list, and are given only where an element's atoms differ by 0.05 e or more.", "A Bader charge is not an oxidation state: in a salt it's usually smaller, and in an alloy it also counts how the atoms share the space.", "Our own script averages the atoms' charges, and gives any maximum of the density on a bond between two like atoms of a non-metal or metalloid to those atoms.", "The remaining notes are on the crystal's structure and ground state.", "The gap in r²SCAN is typically 20 to 30% too narrow, by our tests."], "values": {"mean_charges_e": {"Y": 2.14, "Ge": 2.1, "N": -1.73}, "charges_of_unlike_sites_e": {"N1": -1.78, "N2": -1.69, "N3": -1.75, "N4": -1.71}, "mean_basin_volumes_Å3": {"Y": 14.3, "Ge": 8.7, "N": 15.8}}, "structure": {"cell": {"a": 10.261, "c": 5.107}, "sites": [["Y", "2a", 0, 0, 0], ["Y", "4c", 0.1824, 0.6824, 0.0075], ["Ge", "4c", 0.379, 0.879, 0.0792], ["Ge", "8d", 0.0799, 0.2071, 0.5624], ["N", "2b", 0.5, 0, 0.1345], ["N", "4c", 0.3506, 0.8506, 0.726], ["N", "8d", 0.0795, 0.8165, 0.7082], ["N", "8d", 0.0857, 0.2123, 0.2026]], "relaxed_in": "r²SCAN", "starting_structure": "a calculated one from the Materials Project"}, "ground_state": {"method": "r²SCAN", "program": "our DFT code", "energy_above_hull_meV_per_atom": 34, "magnetic_order": "none"}, "run_times": {"this_property": ["Our DFT code, r²SCAN single point with Bader charges (40 atoms, 72 k-points): 23 s on 16 vCPUs (AMD EPYC)."]}}